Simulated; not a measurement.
{"series": "Sc(acac)2* → Sc(CH3C(O)CHC(CH2)O)(acac)* + H* (acac is acetylacetonate, C5H7O2), on the clean faces of conductors", "what_changes": "the face", "about": "These values are gathered from the members' own records, and the series may have further members that aren't given here. A pair of members is compared in the methods that have both. The methods disagree on it if two put it in opposite orders, each by more than any stated margin, and it's otherwise too close to tell if one is within that margin. Signs are counted likewise. A percentage is null where the mean size is within the margin. Agreement between methods doesn't show that they're right.", "quantities": [{"quantity": "the reaction's energy, in eV", "methods_and_checks": ["Plane-wave PAW DFT. rev-vdW-DF2 made the structures and vibrations, from starts that learned potentials proposed, and r²SCAN+rVV10, optB88-vdW and RPBE are single points on those structures. optB88-vdW is close kin to rev-vdW-DF2, so their agreement shows little, and RPBE has no dispersion, so it binds large fragments too weakly. A star marks what is adsorbed. Each fragment is alone in its cell on a clean face, where a film that grows is crowded and rough. Energies are electronic, with no zero-point energy unless they say so. Against 9 binding energies of H, O and small molecules on Ru, Rh and Ir, derived from measurements, the mean absolute error was 0.33 eV (29% of the mean size) in rev-vdW-DF2, 0.49 (43%) in r²SCAN+rVV10, 0.33 (29%) in optB88-vdW and 0.29 (25%) in RPBE. In rev-vdW-DF2, all of them were too strong. RPBE's error is mostly that of NH₃ and two alkanes, which it binds too weakly or not at all. In rev-vdW-DF2, 7 differences between them of over 0.2 eV (0.61 on average) were 25% off, and 100% had the right sign. So rev-vdW-DF2 missed our pass mark (0.2 eV and 25%, with differences under 50% off and 85% right in sign). Trends between faces are barely tested. No measured case had a halogen, a precursor or a large ligand, or was on Mo or a compound. In all 26 whole reactions that were checked against tabulated enthalpies (of metal halides, carbonyls and RuO₄), all four methods put the way from the gaseous precursor to the film too far uphill, by a mean 1.6 to 1.9 eV a molecule (47% to 57% of the mean size). Their spread doesn't show this error, and how it's shared among the steps is unknown."], "members": [{"member": "Al₃Sc(111)", "rev-vdW-DF2": -0.17, "r²SCAN+rVV10": -0.15, "optB88-vdW": -0.18, "RPBE": -0.38}, {"member": "ScSi(010)", "rev-vdW-DF2": -0.4, "r²SCAN+rVV10": -0.47, "optB88-vdW": -0.43, "RPBE": -0.39}], "agreement": {"margin": 0.05, "all methods but RPBE": {"on_each_member's_sign": {"agree": 2, "disagree": 0}, "on_each_pair's_order": {"agree": 1, "disagree": 0}}, "all methods": {"on_each_member's_sign": {"agree": 2, "disagree": 0}, "on_each_pair's_order": {"agree": 0, "disagree": 0, "too_close_to_tell": 1}}, "r²SCAN+rVV10 against rev-vdW-DF2": {"on_each_member's_sign": {"agree": 2, "disagree": 0}, "on_each_pair's_order": {"agree": 1, "disagree": 0}, "mean_difference": -0.025, "mean_absolute_difference_as_percent_of_the_mean_size": 15.8, "mean_absolute_difference_in_changes_between_members_as_percent_of_their_mean_size": 39.1}, "optB88-vdW against rev-vdW-DF2": {"on_each_member's_sign": {"agree": 2, "disagree": 0}, "on_each_pair's_order": {"agree": 1, "disagree": 0}, "mean_difference": -0.02, "mean_absolute_difference_as_percent_of_the_mean_size": 7.0, "mean_absolute_difference_in_changes_between_members_as_percent_of_their_mean_size": 8.7}, "RPBE against rev-vdW-DF2": {"on_each_member's_sign": {"agree": 2, "disagree": 0}, "on_each_pair's_order": {"agree": 0, "disagree": 0, "too_close_to_tell": 1}, "mean_difference": -0.1, "mean_absolute_difference_as_percent_of_the_mean_size": 38.6, "mean_absolute_difference_in_changes_between_members_as_percent_of_their_mean_size": 95.7}}}, {"quantity": "the barrier, as the rise from the reactants to the highest of them, the top and the products, in eV", "methods_and_checks": ["Plane-wave PAW DFT. rev-vdW-DF2 made the structures and vibrations, from starts that learned potentials proposed, and r²SCAN+rVV10, optB88-vdW and RPBE are single points on those structures. optB88-vdW is close kin to rev-vdW-DF2, so their agreement shows little, and RPBE has no dispersion, so it binds large fragments too weakly. A star marks what is adsorbed. Each fragment is alone in its cell on a clean face, where a film that grows is crowded and rough. Energies are electronic, with no zero-point energy unless they say so. Against 15 barriers of small molecules on Ru, Rh, Ir and NiAl, derived from measurements (three are those of functionals that match molecular beams, one of them RPBE), the mean absolute error was 0.41 eV (46% of the mean size) in rev-vdW-DF2, 0.50 (55%) in r²SCAN+rVV10, 0.35 (39%) in optB88-vdW and 0.16 (18%) in RPBE. On average rev-vdW-DF2 put the 7 from the gas 0.56 eV (77%) too low, the 5 splittings on the surface 0.29 eV (31%) too low and the 3 recombinations 0.28 eV (22%) too high. In rev-vdW-DF2, 29 differences between them of over 0.2 eV (0.87 on average) were 58% off, and 86% had the right sign. So rev-vdW-DF2 missed our pass mark (0.2 eV and 25%, with differences under 50% off and 85% right in sign). RPBE met it. Trends between faces are barely tested. No measured case had a halogen, a precursor or a large ligand, or was on Mo or a silicide. In all 26 whole reactions that were checked against tabulated enthalpies (of metal halides, carbonyls and RuO₄), all four methods put the way from the gaseous precursor to the film too far uphill, by a mean 1.6 to 1.9 eV a molecule (47% to 57% of the mean size). Their spread doesn't show this error, and how it's shared among the steps is unknown."], "members": [{"member": "Al₃Sc(111)", "rev-vdW-DF2": 0.6, "r²SCAN+rVV10": 0.66, "optB88-vdW": 0.6, "RPBE": 0.3}, {"member": "ScSi(010)", "rev-vdW-DF2": 0.81, "r²SCAN+rVV10": 0.87, "optB88-vdW": 0.82, "RPBE": 0.89}], "agreement": {"margin": 0.05, "all methods but RPBE": {"on_each_member's_sign": {"agree": 2, "disagree": 0}, "on_each_pair's_order": {"agree": 1, "disagree": 0}}, "all methods": {"on_each_member's_sign": {"agree": 2, "disagree": 0}, "on_each_pair's_order": {"agree": 1, "disagree": 0}}, "r²SCAN+rVV10 against rev-vdW-DF2": {"on_each_member's_sign": {"agree": 2, "disagree": 0}, "on_each_pair's_order": {"agree": 1, "disagree": 0}, "mean_difference": 0.06, "mean_absolute_difference_as_percent_of_the_mean_size": 8.5, "mean_absolute_difference_in_changes_between_members_as_percent_of_their_mean_size": 0.0}, "optB88-vdW against rev-vdW-DF2": {"on_each_member's_sign": {"agree": 2, "disagree": 0}, "on_each_pair's_order": {"agree": 1, "disagree": 0}, "mean_difference": 0.005, "mean_absolute_difference_as_percent_of_the_mean_size": 0.7, "mean_absolute_difference_in_changes_between_members_as_percent_of_their_mean_size": 4.8}, "RPBE against rev-vdW-DF2": {"on_each_member's_sign": {"agree": 2, "disagree": 0}, "on_each_pair's_order": {"agree": 1, "disagree": 0}, "mean_difference": -0.11, "mean_absolute_difference_as_percent_of_the_mean_size": 27.0, "mean_absolute_difference_in_changes_between_members_as_percent_of_their_mean_size": 181.0}}}]}